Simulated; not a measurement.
{"formula": "BaNiHfS3", "space_group": "P2_1/m", "property": "orbital make-up of the electronic states", "method": {"name": "r²SCAN, with Löwdin's projections of the states", "program": "our DFT code", "known_error": "In our tests on 61 crystals, our DFT code and VASP agreed within 0.05 eV on a centre and 1 point on a share nine times in ten, but another choice of orbitals often changes a share by 10 to 60% of itself, and typically moves a centre by 0.1 eV, or by 0.3 for an early metal's d and 0.7 for a metal's p."}, "notes": ["Our DFT code projects the states on free atoms' orbitals, made orthogonal by Löwdin's method, and our own script averages over energy, so counts and shares are approximate.", "A shell's centre is the mean energy of the middle 80% of its filled states, over all its element's atoms, and its marks are the means around their 10% and 90% points. Its count includes its share of the bonds, so a formally empty shell has one too.", "Energies are from the Fermi level, and states are counted down to −12 eV, or −17 for Ba 5p, Hf 5d and S 3p. A shell may have gaps between its marks, so its centre is a mean and needn't be a level. Weight in a distant band can pull a mark far out, and the centre too.", "Densities of states are of both spins, and are converged to about 5%, except beside narrow peaks and in dips. Those at the Fermi level are averaged over about 0.1 eV, so beside a steep edge they take in its tail.", "The rest of the states lies in shells that aren't named, such as most elements' outer s, or in no orbital, as between the atoms. Most metals' empty p shells aren't projected on, so their neighbours' counts and shares take in part of that weight.", "The empty d shell of Ba is projected on for the shares, and not for the counts.", "The d shell of Ba is wide enough to take in part of the neighbours' states, so its weight at the Fermi level can be too high.", "These states are calculated without spin–orbit coupling, which would split Ba 5p and Hf 5d."], "caution": "The crystal's structure or ground state is in some doubt; see the notes after the results.", "values": {"filled_shells": {"Ba 5p": {"electrons_per_atom": 6.0, "centre_eV": -14.11, "lower_mark_eV": -15.3, "upper_mark_eV": -13.1}, "Ni 3d": {"electrons_per_atom": 8.9, "centre_eV": -1.73, "lower_mark_eV": -4.2, "upper_mark_eV": -0.7}, "Hf 5d": {"electrons_per_atom": 2.9, "centre_eV": null, "lower_mark_eV": null, "upper_mark_eV": -1.0}, "S 3p": {"electrons_per_atom": 4.9, "centre_eV": -4.72, "lower_mark_eV": -6.3, "upper_mark_eV": -2.6}}, "states_at_the_fermi_level_per_eV_per_atom": 0.14, "mean_states_per_eV_per_atom_in_ranges_from_the_fermi_level": {"−1.5 to 0 eV": 0.59, "−0.3 to 0 eV": 0.16, "0 to 0.3 eV": 0.15, "0 to 1.5 eV": 0.28}, "shares_at_the_fermi_level_percent": {"Ni 3d": 44, "Hf 5d": 24, "S 3p": 19, "Ba 5d": 9, "the rest": 5}, "states_at_the_fermi_level_per_eV_per_atom_of_its_element": {"Ba 5d": 0.071, "Ni 3d": 0.37, "Hf 5d": 0.2, "S 3p": 0.052}}, "structure": {"cell": {"a": 8.2, "b": 3.778, "c": 8.794, "beta": 109.51}, "sites": [["Ba", "2e", 0.2146, 0.25, 0.2555], ["Ni", "2e", 0.0933, 0.25, 0.6073], ["Hf", "2e", 0.6933, 0.25, 0.1707], ["S", "2e", 0.1115, 0.25, 0.8662], ["S", "2e", 0.5369, 0.25, 0.8498], ["S", "2e", 0.791, 0.25, 0.4656]], "relaxed_in": "r²SCAN", "starting_structure": "a calculated one from the Alexandria database"}, "ground_state": {"method": "r²SCAN", "program": "our DFT code", "energy_above_hull_meV_per_atom": 81, "magnetic_order": "ferromagnetic", "kind_of_order_is_decided_in_this_method": false}, "notes_on_the_results": {"notes": ["Part of Hf 5d lies far down, among the s bands, which pull its lower mark down to −12.1 eV, and can pull its centre too, which comes out at −4.67 eV, so neither is given as a value.", "Within 1.5 eV of the Fermi level the density of states, per eV and atom and averaged over about 0.1 eV, is highest (1.82) at the lower end of that range. Within 1.5 eV of the Fermi level it is lowest (0.13) at +0.05 eV.", "The remaining notes are on the crystal's structure and ground state.", "The magnetic order is undecided, since a rougher run with opposed spins, which are slight within the atomic spheres, ended near or below parallel spins and wasn't followed up. DFT often gives a metal weak moments that the real one lacks, so this one's may not be real."]}, "run_times": {"this_property": ["Our DFT code, r²SCAN single point with density of states, 6 runs (12 atoms, 1,224-point k-mesh for the density of states, spin-polarised): from 3.2 min (686 k-points) to 10 min (225 k-points) on 16 vCPUs, summing to 40 min.", "Of these, the runs added for the analysis of the shells (methods run: r²SCAN) used 4.8 vCPU-hours.", "Of these, the runs added for the analysis of the Fermi level (methods run: r²SCAN) used 6.0 vCPU-hours.", "A calculation may also rest on runs that weren't added for it."]}}